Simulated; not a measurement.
{"formula": "AuAsF6", "space_group": "Ia-3", "property": "refractive index and optical absorption", "method": {"name": "r²SCAN with spin–orbit coupling, by independent particles, with the shift that would give HSE06's gap without the coupling, and without excitons, local fields or phonons", "program": "dft", "known_error": "In our tests it missed 15 measured gaps of compounds of Tl, Pb or Bi by 0.4 eV on average, mostly too low, and eight refractive indices were 4% too high."}, "notes": ["Each transition is smeared by 0.1 eV, which limits how well an onset is placed.", "The onsets share the error of HSE06's gap. In our tests on 150 semiconductors to which it gave 1 to 4 eV, HSE06 missed the measured gap by 0.3 eV on average, and was up to about 1 eV too narrow in ionic ones.", "The remaining notes are on the crystal's structure and ground state.", "With spin–orbit coupling a gap in r²SCAN is usually too narrow, so it needn't be nearer the real one than the gap without."], "caution": "Some of these results are doubtful; see the notes after them.", "values": {"refractive_index_at_long_wavelengths": 1.63, "electronic_permittivity": 2.65, "refractive_index_at_589_nm": 1.68, "abbe_number": null, "onset_of_direct_absorption_at_1_per_μm_eV": 2.53, "onset_above_band_gap_eV": 0.47, "onset_of_direct_absorption_at_10_per_μm_eV": 5.44, "direct_absorption_at_589_nm_per_μm": 0.066, "efficiency_of_an_ideal_solar_cell_0.5_μm_thick_by_direct_absorption_percent": 11.3}, "structure": {"cell": {"a": 9.504}, "sites": [["Au", "8a", 0, 0, 0], ["As", "8b", 0.25, 0.25, 0.25], ["F", "48e", 0.1116, 0.1443, 0.3084]], "relaxed_in": "r²SCAN", "starting_structure": "a calculated one from the Open Quantum Materials Database"}, "ground_state": {"method": "r²SCAN", "program": "dft", "energy_above_hull_meV_per_atom": 63, "magnetic_order": "none"}, "notes_on_the_results": {"notes": ["Every transition is moved up by 1.46 eV, which without the coupling would make the least direct gap 2.54 eV, as in HSE06. The coupling narrows r²SCAN's least direct gap by 0.48 eV, to 0.60 eV, which the shift makes 2.06 eV. It narrows r²SCAN's band gap by 0.48 eV, and the same change turns the 2.54 eV in HSE06 into 2.06 eV.", "Direct absorption that is under 1 per μm, but can still matter in a thick piece, begins at the least direct gap of 2.06 eV. The absorption at 589 nm is rough: near that height above the edge, a sum on this k-mesh without the coupling is up to 30% off the converged absorption. The absorption that is given below without the coupling is the converged one.", "Up to 9 eV, the mean ε₂, smoothed by 0.1 eV, has peaks of 0.53 at 4.3 eV, 1.5 at 5.7 eV and 1.1 at 7.5 eV.", "Light of 589 nm lies above the direct gap, so the index there is the real part of a complex one, which we haven't tested and which can change fast with the wavelength. The index rises by 0.0436 from 656 to 486 nm, for an Abbe number of 15.6, which doesn't count, since the crystal absorbs at or near those wavelengths.", "Sunlight (AM1.5G) offers 13.3 mA/cm² above the band gap of 2.06 eV, of which a film 500 nm thick on a mirror, with no reflection at its front, absorbs 7.0. With only the radiative loss of a perfect absorber with that gap, a film's efficiency would be 11.3%. That is as uncertain as the absorption near the edge.", "Without the coupling, by the same functional and shift, absorption would reach 1 per μm at 3.02 eV, which is 0.48 eV above its band gap of 2.54 eV; the index at 589 nm would be 1.64; a film's efficiency would be 5.2%.", "The shift exceeds the unshifted direct gap with the coupling, so the strength of the absorption near the edge is uncertain.", "The remaining notes are on the crystal's structure and ground state.", "The ground state's band edges weren't searched for again with spin–orbit coupling, so its gap with that may be too wide.", "In our tests on compounds of Rh, Ir, Pd, Pt or Au with oxygen or a halogen, so narrow a gap in r²SCAN was typically 45 to 65% narrower than HSE06's, which may itself be too wide."]}, "run_times": {"this_property": ["r²SCAN single point (32 atoms, 5×5×5 k-mesh): 19 s on 4 vCPUs (AMD EPYC).", "HSE06 single point (32 atoms, 32 k-points): 32 s on 16 vCPUs (AMD EPYC).", "r²SCAN+SOC single point with band energies (32 atoms, 3×3×3 k-mesh, with a search for the band edges over many further k-points): 13 s on 16 vCPUs (AMD EPYC).", "r²SCAN+SOC single point with independent-particle optics (32 atoms, 5×5×5 k-mesh, 15×15×15 k-mesh for the optics, 490 bands): 18 min on 16 vCPUs (AMD EPYC).", "r²SCAN single point with independent-particle optics (32 atoms, 5×5×5 k-mesh, 15×15×15 k-mesh for the optics, 245 bands): 1.7 min on 16 vCPUs (AMD EPYC).", "r²SCAN single point with independent-particle optics (32 atoms, 4×4×4 k-mesh, 245 bands, k·p interpolation between the k-points): 67 s on 4 vCPUs (AMD EPYC).", "Together these used 5.5 vCPU-hours."]}}